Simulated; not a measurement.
{"formula": "YW4O12", "space_group": "Fmmm", "property": "magnetic ground state among collinear orders", "method": {"name": "r²SCAN+U (U = 3 eV on W)", "program": "dft", "known_error": "On oxides and halides with a U in our tests, it told rightly whether a magnet has a net moment or is an antiferromagnet in 158 of 184, missed measured ordered moments by 0.3 μB on average, and gave an order to 10 of 11 that really have none. Its competing phases and elements may have used any of our builds. Put on one zero, their energies agreed within 0.13 meV per atom in nine of ten, but about one magnetic run in fifty ended in another state."}, "notes": ["The moments are spins alone, and a site's is that within a sphere whose radius is about 0.4 of its atom's shortest bond. That holds only a third to three quarters of a 4d or 5d ion's spin.", "A label such as W1 counts that element's sites, in the structure's order.", "The values with spin–orbit coupling rest on a further run, with no atom moved and the spins started along c. All the others leave it out.", "The magnetic orders were compared without spin–orbit coupling, which is strong on W, and can change which is lowest.", "A U can give moments to a compound with one d electron that really has none, as it does the metal SrVO₃, and VO₂, whose ions really pair.", "With a U, an order of the d orbitals can distort a crystal far more than it really does."], "caution": "Some of these results are doubtful; see the notes after them.", "structure": {"cell": {"a": 7.446, "b": 10.74, "c": 11.007}, "sites": [["Y", "4a", 0, 0, 0], ["W", "8d", 0.25, 0, 0.25], ["W", "8e", 0.25, 0.25, 0], ["O", "8h", 0, 0.2889, 0], ["O", "8i", 0, 0, 0.2859], ["O", "32p", 0.1993, 0.1241, 0.1194]], "relaxed_in": "r²SCAN+U (U = 3 eV on W)", "starting_structure": "a calculated one from the Alexandria database"}, "values": {"magnetic_order": "antiferromagnetic", "kind_of_order_is_decided_in_this_method": true, "net_moment_μB_per_formula_unit": 0.0, "site_moments_μB": {"W1": [0.51, -0.51], "O2": [0.08, -0.08]}, "with_spin_orbit": {"sizes_of_spin_moments_μB": {"W": {"from": 0.01, "to": 0.49}}}, "without_it_on_the_same_k_points": {"sizes_of_spin_moments_μB": {"W": {"from": 0.0, "to": 0.5}}}, "list_of_orders": [{"order": "the ground state's order (spins opposed in none of the W1–W1 pairs at 3.72 Å, all at 5.36 Å and all at 5.53 Å)", "energy_meV_per_magnetic_atom": -61}, {"order": "spins opposed in none of the W1–W1 pairs at 3.72 Å, none at 5.36 Å and all at 5.53 Å", "energy_meV_per_magnetic_atom": -46}, {"order": "spins opposed in none of the W1–W1 pairs at 3.72 Å, all at 5.36 Å and none at 5.53 Å", "energy_meV_per_magnetic_atom": -31}, {"order": "spins opposed in all of the W1–W1 pairs at 3.72 Å, all at 5.36 Å and all at 5.53 Å", "energy_meV_per_magnetic_atom": -18.3}, {"order": "parallel spins (0.2 to 0.6 μB on W)", "energy_meV_per_magnetic_atom": 0}]}, "ground_state": {"method": "r²SCAN+U", "program": "dft", "energy_above_hull_meV_per_atom": 45}, "notes_on_the_results": {"notes": ["By their coarse meshes of k-points, the list's energies can be several meV off.", "The crystal's relaxation began in space group I4/mmm with 17 atoms in the primitive cell, and didn't keep that symmetry.", "Spins are parallel out to 3.72 Å, and opposed in all of the W1–W1 pairs at 5.37 Å and in all at 5.50 Å. The spins form alternating (011) layers, 3.8 Å apart. In the usual tetragonal axes of the undistorted crystal, they are (100) layers. The pairs that O bridges at over 140° are W–O–W at 3.72 Å (156°), all parallel.", "This is the lowest state found from 18 collinear starts. The list's distances and energies, per magnetic atom, are from rougher runs with fewer k-points, on the structure relaxed from parallel spins. With the two compared states relaxed and with the full k-points, this state lies 66 meV per magnetic atom below parallel spins. The list leaves out further states, from +15.3 up. The atoms that count as magnetic here are half of the W.", "The electrons with a U may settle in several states, and this is the lowest that a search found in this cell. The orbitals with a U have less symmetry than the starting structure, and the atoms were free to follow.", "The crystal comes out as a metal with its U, which suits insulators: a U favours moments, and an order of charges or orbitals that would open a gap can be missed."]}}